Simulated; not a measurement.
{"formula": "K2Cu(CO3)(PO4)", "space_group": "P-1", "property": "relaxed structure and formation energy", "method": {"name": "r²SCAN", "program": "dft", "known_error": "On oxides and halides in our tests, it missed measured formation enthalpies by 0.07 eV per atom and volumes by 1% on average. Its competing phases and elements may have used any of our builds. Put on one zero, their energies agreed within 0.13 meV per atom in nine of ten, but about one magnetic run in fifty ended in another state."}, "notes": ["The hull is built from a list of measured and predicted phases of these elements, in the same method. Most of those were relaxed by a learned potential and then loosely by DFT, which in a few left the potential's cell as it was.", "In our tests the cohesive energies of 22 transition metals missed by 0.4 eV per atom on average, and a compound carries its elements' errors in proportion.", "A label such as K1 counts that element's sites, in the structure's order.", "In our tests on oxides and fluorides of Cu or Ag that is beyond divalent, the gap in r²SCAN was typically 45 to 65% narrower than HSE06's, which may itself be too wide."], "structure": {"cell": {"a": 5.014, "b": 8.758, "c": 8.286, "alpha": 94.31, "beta": 90.96, "gamma": 92.36}, "sites": [["K", "2i", 0.2365, 0.1992, 0.0206], ["K", "2i", 0.2399, 0.3063, 0.4782], ["Cu", "2i", 0.3071, 0.6406, 0.2106], ["C", "2i", 0.2335, 0.8956, 0.2761], ["P", "2i", 0.2115, 0.5805, 0.7913], ["O", "2i", 0.0509, 0.7825, 0.2651], ["O", "2i", 0.0995, 0.4628, 0.1939], ["O", "2i", 0.1875, 0.0315, 0.295], ["O", "2i", 0.2623, 0.7121, 0.9198], ["O", "2i", 0.2681, 0.6159, 0.6191], ["O", "2i", 0.3631, 0.4359, 0.8351], ["O", "2i", 0.4685, 0.8379, 0.257]], "relaxed_in": "r²SCAN", "before_relaxation": {"source": "a calculated one from the Alexandria database", "space_group": "P-1", "cell": {"a": 5.07, "b": 8.776, "c": 8.831, "alpha": 93.62, "beta": 90.21, "gamma": 92.77}, "sites": [["K", "2i", 0.2373, 0.2109, 0.0162], ["K", "2i", 0.2365, 0.297, 0.4742], ["Cu", "2i", 0.3045, 0.6317, 0.2243], ["C", "2i", 0.2389, 0.892, 0.2754], ["P", "2i", 0.2183, 0.5881, 0.7762], ["O", "2i", 0.0513, 0.7798, 0.2668], ["O", "2i", 0.0894, 0.4551, 0.1957], ["O", "2i", 0.1985, 0.0295, 0.2912], ["O", "2i", 0.2663, 0.7315, 0.882], ["O", "2i", 0.2688, 0.605, 0.6078], ["O", "2i", 0.3766, 0.4514, 0.8339], ["O", "2i", 0.4721, 0.8315, 0.2597]]}}, "values": {"formation_energy_eV_per_atom": -1.8, "energy_above_hull_meV_per_atom": 40, "cohesive_energy_eV_per_atom": 4.84, "band_gap_eV": 0.81, "gap_is_direct": true, "least_direct_gap_eV": 0.81, "density_g_per_cm3": 2.72, "volume_Å3_per_atom": 15.1, "magnetic_order": "none", "dimensions_of_bonding": 3, "is_polar": false, "nearest_neighbours_Å": {"C–O": 1.22, "P–O": 1.51, "Cu–O": 1.83, "K–O": 2.63}, "neighbours": {"K1": "7 O at 2.63 to 2.81 Å", "K2": "7 O at 2.69 to 3.00 Å [1 more O at 3.13 Å]", "Cu": "5 O (4 at 1.83 to 1.89 and 1 at 2.54 Å) [CuO₄ square, angles 69 to 100°]", "C": "3 O (1 at 1.22, 1 at 1.31 and 1 at 1.32 Å)", "P": "4 O at 1.51 to 1.60 Å", "O1 and O7": "1 C at 1.31 to 1.32 Å, 1 Cu at 1.86 to 1.89 Å (C–O–Cu 90 to 91°) and 2 K at 2.74 to 3.00 Å", "O2": "1 P at 1.60 Å, 1 Cu at 1.83 Å (P–O–Cu 136°) and 2 K at 2.74 and 2.90 Å", "O3": "1 C at 1.22 Å and 2 K at 2.75 and 2.81 Å", "O4": "1 P at 1.52 Å, 1 Cu at 2.54 Å and 2 K at 2.63 and 2.69 Å", "O5": "1 P at 1.51 Å and 3 K (1 at 2.69, 1 at 2.79 and 1 at 2.87 Å)", "O6": "1 P at 1.57 Å, 1 Cu at 1.84 Å (P–O–Cu 135°) and 1 K at 2.73 Å"}, "shortest_distances_of_other_pairs_Å": {"Cu–C": 2.3, "K–Cu": 3.34, "K–K": 3.84}, "lowest_mixture_of_other_formulas": [{"formula": "K2CuP2O7", "space_group": "P-42_1m", "share_of_atoms": 0.5, "formation_energy_eV_per_atom": -2.198, "structure_is_from": "the Materials Project"}, {"formula": "K2Cu(CO3)2", "space_group": "Fdd2", "share_of_atoms": 0.458, "formation_energy_eV_per_atom": -1.615, "structure_is_from": "the Materials Project"}, {"formula": "O2", "space_group": "C2/m", "share_of_atoms": 0.042, "formation_energy_eV_per_atom": -0.028, "structure_is_from": "the Materials Project"}], "energy_above_that_mixture_meV_per_atom": 40}, "notes_on_the_results": {"notes": ["DFT reaches this structure both by itself and after a learned potential has taken the relaxation's first steps. No distortion of lower symmetry was looked for, except any that an order of spins or orbitals brings, so the crystal may be unstable against one.", "Through its 5 O, Cu shares an edge with 1 C, and corners with 3 P. Through its 3 O, C shares an edge with 1 Cu. Through its 4 O, P shares corners with 3 Cu. That count leaves out K.", "The formation energy is relative to bcc K, fcc Cu, graphite, black P (measured enthalpies usually start from red P or else from white P, which lies higher) and O₂ molecules.", "Another structure of this formula, one from the Materials Project in space group P2_1/m, lies 9 meV per atom above the crystal.", "No lower state came from starting with parallel or opposed spins.", "The band gap is direct, at the zone-boundary point k = (0, 0.5, −0.5). The valence bands are as high at the zone-boundary point k = (0, 0, 0.5), to within 0.01 eV. Here k is in the reciprocal axes of the conventional cell."]}, "run_times": {"relaxation_and_ground_state": ["The learned potential PET-MAD, first guess at the structure, which DFT may not use (24 atoms): 18 s on 4 vCPUs (AMD EPYC).", "r²SCAN single point, 7 runs (24 atoms): from 12 s (24 k-points, spin-polarised) to 29 s (128 k-points) on 16 vCPUs, summing to 2.5 min.", "r²SCAN relaxation, 3 runs (24 atoms): from 11 s (24 k-points, 8 steps) to 18 s (54 k-points, 9 steps) on 16 vCPUs, summing to 42 s.", "r²SCAN single point with band energies, 2 runs (24 atoms, 64 k-points): 28 s (bands at 60 k-points) and 32 s (bands at 193 k-points) on 16 vCPUs (Intel Xeon).", "Together these used 68 vCPU-minutes."]}}